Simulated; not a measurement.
{"material": "amorphous Ta₀.₇La₀.₃O₂.₂ on monolayer WSe₂", "family": "amorphous insulators on monolayer channels", "design": {"channel": "WSe2", "host": "Ta", "guest": "La", "share": 0.3, "nitrogen": 0}, "what": "one periodic stack of amorphous Ta₀.₇La₀.₃O₂.₂ and monolayer WSe₂, with two interfaces", "formula": "La11Ta25W12H8O83Se24", "method": "A stack is periodic, with one perfect trigonal prismatic sheet of 12 formula units between the two faces of a film of the insulator. The film was melted and quenched alone by the learned potential PET-MAD, with every mass set to 25 u, and four hydrogens on each face, which extra anions balance (two H₂O in an oxide). Restraints kept it within 21 Å, the anions apart, and each hydrogen on an anion near its face. That potential, with D3's dispersion, laid the sheet on the film and set the stack's height. Then r²SCAN+rVV10 relaxed its atoms for up to about eight steps at Γ, and r²SCAN at one other k-point lined up the sheet and the film's middle by the potentials at their atoms. The insulator's edges are medians over 6 cells of the glass alone, which PET-MAD quenched and r²SCAN relaxed. They are from PBE0 with 1/ε∞ of exact exchange, in one snapshot of PET-MAD's zero-point and 300 K vibrations. The sheet is cut from the 2H crystal, as r²SCAN+rVV10 relaxes that. Its edges are the free sheet's in HSE06, each moved as spin–orbit coupling moves r²SCAN's. The code is our DFT code, but for the crystal, the spin–orbit shifts and the glass's ε∞, which are VASP's.", "check_against_measurements": {"summary": "This method failed its check, against 20 barriers for holes by photoemission on MoS₂ and WS₂ of one or more layers. A change of insulator was 1.31 eV off (root mean square), where 0.5 was allowed and predicting no change gives 1.28. The values were 1.0 eV off, and the worst, one each of TiO₂ and ZnO, 2.5 eV. Three changes of channel on silica were 0.95 eV off, against 0.57. Six conduction edges by internal photoemission were from 0.4 eV too low to 1.4 eV too high. These figures are from before hydrogen was tethered to the anions in the melt. The channel's gap, which the barrier for electrons subtracts, is unchecked, as are the density, the permittivity and the bonds.", "properties": {}}, "caveats": ["The barriers rest on the dipoles of the film's faces, which the potential and the assumed amount of hydrogen set, and the standard errors leave that out. The potential feels no long-range field, and nothing keeps a film unpolarised. So a stack's barriers are for the film's middle, between faces whose own can differ by 2 eV. An insulator that is grown on a sheet may meet it quite differently, and its screening of the sheet's gap isn't included.", "A stack has a gap if r²SCAN gives it over 0.3 eV at its one k-point. The others are averaged in, and the mean is unsound if they are the majority.", "By our own rule, a cell is partly crystallised if its cations' strongest Bragg peak is over half a perfect crystal's. Glassy ones have 0.15 to 0.4 of it, and some lie between.", "The hybrid's gaps of these glasses can miss those of real films by about 2 eV either way. Silica's is 9.9 eV against a measured 8.9 (Afanas'ev and Stesmans, 2000).", "The quick quench leaves defects in some films, such as molecules of water, or silicon with under four anions."], "this_stack": {"electron_barrier_ev": 0.921, "hole_barrier_ev": 3.046, "r2scan_gap_at_one_k_point_ev": 1.979}, "mean_of_all_stacks": {"electron_barrier_ev": 1.087, "hole_barrier_ev": 2.877, "percent_with_a_gap": 100.0}, "partly_crystallised": false, "strongest_bragg_peak_of_the_cations": 0.297, "closest_pair_across_without_hydrogen": {"atoms": "Se–O", "angstrom": 2.87}, "hydrogens_on_no_anion": 0, "oxygens_with_two_or_more_hydrogens": 1, "quench_ps": 13.8, "structure_from_learned_potential": {"lattice_angstrom": [[11.424, 0.0, 0.0], [-5.712, 9.894, 0.0], [0.0, 0.0, 25.725]], "sites_fractional": [["W", 0.1601, 0.6711, 0.0685], ["Se", 0.8276, 0.3368, 0.0053], ["Se", 0.8276, 0.3371, 0.1345], ["W", 0.3273, 0.0049, 0.0688], ["Se", 0.9931, 0.6702, 0.0044], ["Se", 0.9954, 0.671, 0.1341], ["W", 0.161, 0.1705, 0.0696], ["Se", 0.8276, 0.8373, 0.0051], ["Se", 0.828, 0.8379, 0.1352], ["W", 0.3278, 0.5035, 0.0693], ["Se", 0.9942, 0.1703, 0.0051], ["Se", 0.9945, 0.1706, 0.1344], ["W", 0.4945, 0.839, 0.0684], ["Se", 0.1609, 0.5033, 0.0047], ["Se", 0.1615, 0.5054, 0.1333], ["W", 0.4932, 0.3362, 0.0698], ["Se", 0.1598, 0.0036, 0.0045], ["Se", 0.1612, 0.0039, 0.1342], ["W", 0.6621, 0.672, 0.0701], ["Se", 0.3277, 0.337, 0.0048], ["Se", 0.3276, 0.3378, 0.1344], ["W", 0.8276, 0.004, 0.0699], ["Se", 0.4965, 0.6703, 0.0057], ["Se", 0.4928, 0.673, 0.1329], ["W", 0.6608, 0.1706, 0.0697], ["Se", 0.3271, 0.838, 0.004], ["Se", 0.3266, 0.8378, 0.1324], ["W", 0.8287, 0.5039, 0.0697], ["Se", 0.4951, 0.1714, 0.0046], ["Se", 0.4934, 0.1699, 0.1343], ["W", 0.994, 0.8372, 0.0698], ["Se", 0.6612, 0.5043, 0.0057], ["Se", 0.6611, 0.5034, 0.1339], ["W", 0.9936, 0.3366, 0.0697], ["Se", 0.6623, 0.0049, 0.0044], ["Se", 0.6597, 0.0034, 0.134], ["Ta", 0.8539, 0.1356, 0.5158], ["O", 0.654, 0.3326, 0.3601], ["O", 0.1665, 0.0714, 0.791], ["Ta", 0.2349, 0.0921, 0.545], ["Ta", 0.1603, 0.6812, 0.8265], ["O", 0.697, 0.9489, 0.2678], ["Ta", 0.7143, 0.8883, 0.7152], ["La", 0.9768, 0.7095, 0.5531], ["O", 0.8309, 0.5129, 0.414], ["O", 0.0373, 0.5976, 0.4773], ["Ta", 0.2886, 0.9977, 0.7677], ["O", 0.3107, 0.6628, 0.8101], ["Ta", 0.9304, 0.7192, 0.6786], ["O", 0.0347, 0.5025, 0.3612], ["O", 0.7088, 0.4232, 0.5495], ["O", 0.5903, 0.7938, 0.6595], ["Ta", 0.3685, 0.2917, 0.6925], ["O", 0.8866, 0.8218, 0.824], ["O", 0.4479, 0.2888, 0.2738], ["O", 0.798, 0.5521, 0.7238], ["O", 0.2117, 0.108, 0.3609], ["O", 0.4829, 0.7253, 0.4419], ["O", 0.6692, 0.7866, 0.8767], ["O", 0.2317, 0.521, 0.499], ["O", 0.6766, 0.5518, 0.3078], ["O", 0.5313, 0.9186, 0.827], ["O", 0.4638, 0.5563, 0.8303], ["O", 0.4634, 0.4035, 0.747], ["O", 0.3823, 0.0862, 0.575], ["O", 0.8507, 0.9819, 0.545], ["O", 0.5547, 0.0978, 0.2819], ["O", 0.1893, 0.4293, 0.6188], ["O", 0.0814, 0.8145, 0.6307], ["O", 0.7783, 0.682, 0.5045], ["O", 0.2039, 0.8643, 0.8226], ["La", 0.0193, 0.1985, 0.6383], ["O", 0.4775, 0.9318, 0.3622], ["O", 0.0635, 0.348, 0.8339], ["O", 0.4079, 0.716, 0.9076], ["O", 0.0716, 0.8644, 0.7301], ["O", 0.0279, 0.52, 0.5771], ["O", 0.0003, 0.5372, 0.7944], ["O", 0.4696, 0.4372, 0.3656], ["O", 0.3406, 0.1113, 0.7004], ["O", 0.722, 0.6968, 0.394], ["O", 0.9946, 0.5856, 0.6773], ["O", 0.2492, 0.9292, 0.3108], ["Ta", 0.9053, 0.3544, 0.8306], ["La", 0.4272, 0.1373, 0.3516], ["O", 0.4411, 0.3954, 0.6344], ["O", 0.5506, 0.9872, 0.6181], ["O", 0.8053, 0.1937, 0.3766], ["O", 0.6607, 0.0344, 0.5196], ["O", 0.7666, 0.3031, 0.7683], ["O", 0.9657, 0.3572, 0.6835], ["O", 0.319, 0.878, 0.731], ["Ta", 0.7499, 0.2976, 0.4148], ["Ta", 0.1389, 0.5375, 0.6565], ["O", 0.1272, 0.535, 0.2617], ["Ta", 0.1007, 0.9349, 0.3336], ["O", 0.512, 0.7484, 0.3268], ["Ta", 0.3969, 0.7377, 0.3856], ["Ta", 0.4677, 0.4488, 0.2901], ["La", 0.7058, 0.8298, 0.4728], ["O", 0.8735, 0.3186, 0.4783], ["O", 0.8215, 0.6745, 0.6219], ["O", 0.5751, 0.4317, 0.4483], ["Ta", 0.5337, 0.9161, 0.2917], ["O", 0.5477, 0.5944, 0.2376], ["Ta", 0.6808, 0.9423, 0.5975], ["O", 0.6114, 0.7702, 0.7708], ["O", 0.6584, 0.021, 0.7326], ["O", 0.1048, 0.2783, 0.4139], ["Ta", 0.672, 0.5184, 0.3803], ["Ta", 0.0424, 0.636, 0.4054], ["La", 0.2576, 0.4286, 0.7834], ["O", 0.2903, 0.4265, 0.2867], ["La", 0.429, 0.5926, 0.607], ["Ta", 0.6362, 0.5082, 0.5133], ["O", 0.8243, 0.7916, 0.7196], ["O", 0.2034, 0.2767, 0.7062], ["O", 0.8118, 0.1634, 0.5907], ["O", 0.8587, 0.0635, 0.4476], ["O", 0.4805, 0.5087, 0.5311], ["O", 0.2916, 0.2211, 0.4931], ["O", 0.232, 0.5478, 0.7152], ["O", 0.8966, 0.0302, 0.7493], ["Ta", 0.6214, 0.0826, 0.7944], ["Ta", 0.0552, 0.4518, 0.5166], ["O", 0.9861, 0.8847, 0.2763], ["Ta", 0.9514, 0.1514, 0.3807], ["O", 0.8196, 0.9827, 0.6503], ["O", 0.709, 0.5086, 0.8717], ["O", 0.8671, 0.4141, 0.888], ["La", 0.766, 0.8, 0.2999], ["La", 0.3223, 0.9128, 0.6439], ["O", 0.2832, 0.5471, 0.3722], ["O", 0.0177, 0.7775, 0.3801], ["O", 0.9281, 0.9865, 0.3579], ["La", 0.3236, 0.4077, 0.449], ["O", 0.5951, 0.7832, 0.5567], ["O", 0.1495, 0.6512, 0.8936], ["Ta", 0.9854, 0.9391, 0.7728], ["O", 0.1171, 0.921, 0.5195], ["O", 0.2789, 0.6954, 0.6244], ["O", 0.0179, 0.2614, 0.3158], ["O", 0.698, 0.3107, 0.6592], ["O", 0.3849, 0.819, 0.2469], ["La", 0.6759, 0.5993, 0.7891], ["O", 0.7657, 0.1598, 0.8408], ["O", 0.0344, 0.2773, 0.5358], ["O", 0.5948, 0.183, 0.4447], ["Ta", 0.1469, 0.4431, 0.3185], ["Ta", 0.4998, 0.7343, 0.8448], ["O", 0.469, 0.1121, 0.7941], ["La", 0.6234, 0.1992, 0.5758], ["Ta", 0.8315, 0.4042, 0.7047], ["O", 0.1599, 0.1312, 0.6004], ["O", 0.2342, 0.7412, 0.4042], ["H", 0.3094, 0.8333, 0.2547], ["H", 0.5935, 0.1609, 0.2537], ["H", 0.1609, 0.5403, 0.2266], ["H", 0.5932, 0.5813, 0.2082], ["H", 0.3112, 0.6885, 0.9096], ["H", 0.7734, 0.4741, 0.8807], ["H", 0.6794, 0.5258, 0.9045], ["H", 0.7626, 0.8236, 0.8645]]}, "structure_after_r2scan": {"lattice_angstrom": [[11.424, 0.0, 0.0], [-5.712, 9.894, 0.0], [0.0, 0.0, 25.725]], "sites_fractional": [["W", 0.1699, 0.6887, 0.0701], ["Se", 0.8381, 0.3554, 0.0062], ["Se", 0.8369, 0.3544, 0.1363], ["W", 0.3366, 0.0226, 0.07], ["Se", 0.0029, 0.6882, 0.0056], ["Se", 0.005, 0.6886, 0.1362], ["W", 0.17, 0.1883, 0.0712], ["Se", 0.837, 0.855, 0.0066], ["Se", 0.8375, 0.8557, 0.1368], ["W", 0.3378, 0.5221, 0.071], ["Se", 0.0033, 0.1882, 0.0063], ["Se", 0.0035, 0.1881, 0.1364], ["W", 0.5035, 0.8563, 0.0698], ["Se", 0.1704, 0.5206, 0.006], ["Se", 0.1712, 0.5231, 0.1356], ["W", 0.5029, 0.3543, 0.0711], ["Se", 0.1686, 0.0215, 0.0058], ["Se", 0.1711, 0.0218, 0.136], ["W", 0.6712, 0.6896, 0.0718], ["Se", 0.3368, 0.355, 0.0061], ["Se", 0.3369, 0.3551, 0.1362], ["W", 0.8368, 0.0218, 0.0714], ["Se", 0.5063, 0.6883, 0.0066], ["Se", 0.5028, 0.692, 0.1351], ["W", 0.6706, 0.1891, 0.0707], ["Se", 0.3363, 0.8556, 0.0048], ["Se", 0.3362, 0.8566, 0.134], ["W", 0.8386, 0.5218, 0.0713], ["Se", 0.5044, 0.1896, 0.0055], ["Se", 0.503, 0.1874, 0.1357], ["W", 0.0036, 0.8546, 0.0714], ["Se", 0.671, 0.5225, 0.007], ["Se", 0.6706, 0.5207, 0.1359], ["W", 0.0035, 0.3546, 0.0714], ["Se", 0.6715, 0.0228, 0.0054], ["Se", 0.6688, 0.0219, 0.1355], ["Ta", 0.8807, 0.1328, 0.5163], ["O", 0.6373, 0.3079, 0.3656], ["O", 0.1609, 0.0664, 0.7907], ["Ta", 0.2424, 0.0981, 0.5468], ["Ta", 0.158, 0.6776, 0.8253], ["O", 0.6813, 0.9294, 0.2622], ["Ta", 0.7121, 0.8882, 0.7162], ["La", 0.9776, 0.7126, 0.5552], ["O", 0.8214, 0.4988, 0.4136], ["O", 0.0298, 0.5986, 0.4786], ["Ta", 0.2823, 0.9935, 0.7675], ["O", 0.3086, 0.6577, 0.8103], ["Ta", 0.9325, 0.7181, 0.6799], ["O", 0.0262, 0.4807, 0.37], ["O", 0.7094, 0.428, 0.5496], ["O", 0.5936, 0.7996, 0.6577], ["Ta", 0.3646, 0.2885, 0.6908], ["O", 0.8822, 0.8116, 0.8248], ["O", 0.4376, 0.2719, 0.2702], ["O", 0.7937, 0.5474, 0.7207], ["O", 0.1918, 0.0844, 0.3558], ["O", 0.4879, 0.7416, 0.4427], ["O", 0.6649, 0.7816, 0.876], ["O", 0.2302, 0.5291, 0.4936], ["O", 0.6648, 0.5302, 0.3076], ["O", 0.5281, 0.9125, 0.8264], ["O", 0.4622, 0.5518, 0.8291], ["O", 0.4583, 0.3945, 0.7465], ["O", 0.3958, 0.0967, 0.5717], ["O", 0.8774, 0.9845, 0.5476], ["O", 0.5471, 0.0858, 0.2767], ["O", 0.1925, 0.4325, 0.6192], ["O", 0.0887, 0.8096, 0.6329], ["O", 0.779, 0.6829, 0.503], ["O", 0.2012, 0.8614, 0.8224], ["La", 0.0255, 0.2004, 0.6401], ["O", 0.4622, 0.9259, 0.3574], ["O", 0.0562, 0.3431, 0.8328], ["O", 0.401, 0.7066, 0.9076], ["O", 0.0681, 0.8621, 0.7306], ["O", 0.0331, 0.5241, 0.5772], ["O", 0.9958, 0.5356, 0.7938], ["O", 0.4597, 0.414, 0.3646], ["O", 0.3388, 0.1087, 0.6998], ["O", 0.7072, 0.681, 0.3922], ["O", 0.991, 0.5798, 0.6765], ["O", 0.2317, 0.9104, 0.3027], ["Ta", 0.8987, 0.3511, 0.8294], ["La", 0.4096, 0.1217, 0.3428], ["O", 0.443, 0.4038, 0.6357], ["O", 0.5582, 0.9882, 0.6104], ["O", 0.7909, 0.1686, 0.3821], ["O", 0.684, 0.0247, 0.515], ["O", 0.7635, 0.2986, 0.7655], ["O", 0.9659, 0.3549, 0.6817], ["O", 0.3127, 0.8734, 0.73], ["Ta", 0.7478, 0.2882, 0.4181], ["Ta", 0.1407, 0.5389, 0.6578], ["O", 0.1351, 0.5316, 0.2742], ["Ta", 0.0827, 0.9116, 0.3275], ["O", 0.5114, 0.7478, 0.3285], ["Ta", 0.3935, 0.7372, 0.3861], ["Ta", 0.4569, 0.43, 0.2896], ["La", 0.7115, 0.8343, 0.4705], ["O", 0.8824, 0.3181, 0.4789], ["O", 0.8273, 0.6856, 0.6222], ["O", 0.5683, 0.4325, 0.4496], ["Ta", 0.522, 0.9033, 0.2874], ["O", 0.5318, 0.5847, 0.2414], ["Ta", 0.6916, 0.943, 0.5962], ["O", 0.6061, 0.7646, 0.7692], ["O", 0.6509, 0.0165, 0.7317], ["O", 0.1105, 0.2881, 0.3994], ["Ta", 0.6625, 0.5031, 0.3806], ["Ta", 0.0359, 0.626, 0.4061], ["La", 0.2538, 0.4205, 0.7851], ["O", 0.2757, 0.398, 0.2926], ["La", 0.4322, 0.5974, 0.608], ["Ta", 0.6343, 0.5116, 0.5143], ["O", 0.8241, 0.7912, 0.7201], ["O", 0.2006, 0.2746, 0.7073], ["O", 0.8228, 0.1632, 0.5873], ["O", 0.8913, 0.0669, 0.4478], ["O", 0.4754, 0.5095, 0.5308], ["O", 0.2827, 0.2187, 0.4925], ["O", 0.2295, 0.5431, 0.7169], ["O", 0.887, 0.0243, 0.753], ["Ta", 0.6141, 0.0773, 0.7942], ["Ta", 0.0567, 0.4551, 0.5163], ["O", 0.9638, 0.8599, 0.2722], ["Ta", 0.9443, 0.14, 0.3756], ["O", 0.8243, 0.9867, 0.6517], ["O", 0.6987, 0.5022, 0.8702], ["O", 0.8612, 0.4124, 0.8863], ["La", 0.7448, 0.7798, 0.2966], ["La", 0.3341, 0.919, 0.6435], ["O", 0.2891, 0.5464, 0.3754], ["O", 0.0031, 0.7584, 0.3752], ["O", 0.9085, 0.9709, 0.3529], ["La", 0.3233, 0.4093, 0.4501], ["O", 0.6138, 0.7829, 0.5561], ["O", 0.1481, 0.6481, 0.8923], ["Ta", 0.9776, 0.9322, 0.7744], ["O", 0.1258, 0.9252, 0.5238], ["O", 0.2843, 0.6977, 0.6268], ["O", 0.9917, 0.2461, 0.3114], ["O", 0.7002, 0.3052, 0.6532], ["O", 0.3697, 0.7978, 0.2456], ["La", 0.6707, 0.5934, 0.7873], ["O", 0.7577, 0.1577, 0.8404], ["O", 0.0533, 0.2861, 0.5345], ["O", 0.6073, 0.1911, 0.459], ["Ta", 0.1399, 0.4196, 0.327], ["Ta", 0.4945, 0.7284, 0.8453], ["O", 0.4625, 0.1075, 0.7943], ["La", 0.6356, 0.1971, 0.5635], ["Ta", 0.8269, 0.3975, 0.7012], ["O", 0.1793, 0.1405, 0.6056], ["O", 0.2257, 0.7352, 0.403], ["H", 0.2956, 0.8151, 0.2536], ["H", 0.6007, 0.153, 0.2511], ["H", 0.1741, 0.5501, 0.2396], ["H", 0.5603, 0.5759, 0.2068], ["H", 0.3042, 0.6814, 0.9094], ["H", 0.7629, 0.4686, 0.88], ["H", 0.6697, 0.5234, 0.9023], ["H", 0.7594, 0.8142, 0.8669]]}, "definitions": "The barrier for holes is the channel's valence edge less the insulator's, and that for electrons is the insulator's conduction edge less the channel's. By our own rule, the glass's valence edge passes over one filled level for every 20 anions, which in oxides usually puts it 0.2 to 0.7 eV under the highest, and with nitrogen can put it further. Its conduction edge passes over up to as many empty levels that are spread over fewer than ten atoms.", "run_times": ["r²SCAN and HSE06 on the channel in our DFT code, 2 runs (3 to 12 atoms): 24 to 45 s each on 16 vCPUs (AMD EPYC, Intel Xeon).", "melt, quench and vibrations of the glass with PET-MAD, 6 runs (96 atoms): 793 to 2,011 s each on 4 vCPUs (AMD EPYC, Intel Xeon).", "r²SCAN relaxation of the glass in our DFT code, 6 runs (96 atoms): 142 to 574 s each on 16 vCPUs (AMD EPYC, Intel Xeon).", "levels of the glass in our DFT code, once with HSE06 and twice with dielectric-dependent PBE0, 6 runs (96 atoms): 222 to 411 s each on 16 vCPUs (AMD EPYC, Intel Xeon).", "melt and quench of the film with PET-MAD, 16 runs (127 atoms): 1,519 to 6,025 s each on 4 vCPUs (AMD EPYC).", "relaxation of the sheet on the film with PET-MAD and D3, 16 runs (163 atoms): 320 to 909 s each on 4 vCPUs (AMD EPYC).", "r²SCAN+rVV10 relaxation of the stack in our DFT code, 16 runs (163 atoms): 74 to 170 s each on 16 vCPUs (AMD EPYC, Intel Xeon)."]}